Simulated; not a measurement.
{"formula": "Sc3Au4Ga2", "space_group": "C2/m", "property": "optical response and colour of a metal", "method": {"name": "r²SCAN", "program": "dft", "known_error": "In our tests on 21 metals, its reflectance near 633 nm missed the measured one by 4 percentage points in the median, but by 19 to 28 in copper, TiN and AuAl₂, and in an earlier test by 38 in VN."}, "notes": ["The spectrum is that of independent particles, without local fields or spin–orbit coupling. The free electrons' damping isn't calculated, but taken as 0.1 eV. The transitions between bands are smeared by 0.1 eV, and their lifetimes, which would smooth peaks and dips, are left out.", "A reflectance is a flat surface's at normal incidence, and the colour is that of its mirror reflection in daylight. They and ε are means over polarisations. The film is free-standing and has that mean ε, and the sunlight is AM1.5G. The sphere is far smaller than the wavelength, and a value for a range is a mean over photon energy.", "r²SCAN puts the filled d bands of Au too high, so any transitions from them begin too low, in a true metal by some tenths of an eV.", "The lowest plasmon is taken as the first energy at which ε₁ rises through zero with an ε₂ under 2, or under 5 if that zero is sharp. The strongest peak of energy loss can lie far higher. Over 8 eV ε₁ often grazes zero, so the plasmon can be many eV wide, and another zero could have counted. Its energy hasn't been tested against measurement."], "structure": {"cell": {"a": 10.084, "b": 4.461, "c": 8.407, "beta": 118.93}, "sites": [["Sc", "2a", 0, 0, 0], ["Sc", "4i", 0.3409, 0, 0.3216], ["Au", "4i", 0.0698, 0, 0.3941], ["Au", "4i", 0.2838, 0, 0.9336], ["Ga", "4i", 0.3727, 0, 0.7013]], "relaxed_in": "r²SCAN", "starting_structure": "a calculated one from the Alexandria database"}, "values": {"unscreened_plasma_energy_of_free_electrons_eV": 4.49, "least_unscreened_plasma_energy_over_polarisations_eV": 3.57, "polarisation_of_plasmon_and_onset": "in the direction in which the crystal conducts best", "lowest_plasmon_eV": 12.18, "interband_onset_eV": null, "reflectance_percent": {"450 nm": 45, "550 nm": 48, "633 nm": 49, "650 nm": 50}, "permittivity_at_633_nm": {"ε1": -0.55, "ε2": 14}, "interband_ε2": {"0.5 eV": 73, "0.75 eV": 44, "1 eV": 26, "1.25 eV": 20, "1.5 eV": 17, "2 eV": 14, "3 eV": 12, "5 eV": 8.6}, "plasmonic_quality_−ε1/ε2_at_633_nm": 0.04, "colour_CIELAB": {"L*": 75, "a*": 0, "b*": 3, "C*": 3}, "sunlight_absorbed_by_an_opaque_piece_percent": 42, "daylight_through_a_10_nm_film_percent": 32, "width_of_hyperbolic_range_eV": 0.0, "absorption_of_a_small_sphere_in_water_um2_per_um3": {"400 to 700 nm": 18, "700 to 1350 nm": 6.6}, "mean_interband_ε2_from_800_to_2500_nm": 33}, "ground_state": {"method": "r²SCAN", "program": "dft", "energy_above_hull_meV_per_atom": 52, "magnetic_order": "none"}, "notes_on_the_results": {"notes": ["The free electrons' plasma energy is 4.49 eV (5.4 at 42° from a, 4.3 along b and 3.6 at 13° from c). The plasmon is given for light polarised in the direction in which the crystal conducts best. That polarisation's ε₁ first rises through zero at 3.36 eV, but with an ε₂ of 8.1 that is too damped to count as a plasmon. The lowest zero that is sharp, or has little loss, is the plasmon at 12.18 eV.", "For light polarised in the direction in which the crystal conducts best, the ε₂ of the transitions between bands is already over 1 at 0.3 eV, the lowest energy that is looked at, so no onset is given. A clear window, in which it stays under 1 just above the plasmon, is looked for only where the plasmon lies under 5 eV.", "At 633 nm, by axis, ε is −2.8 + 14i at 59° from c, 0.04 + 15i at 30° from a and 1.1 + 13i along b. Depending on the polarisation, the reflectance runs from 46 to 52%, a contrast of 6 points.", "The absorption of a small sphere of it in water has no strong, clear peak between 0.5 and 5 eV, but rises to 64 μm² per μm³ by 5 eV. The sphere's plasmon needs ε₁ near −3.5 and a small ε₂.", "From 1.90 eV to 4.76 eV, ε₁ is negative for one polarisation and positive for another, and that is the widest of several such stretches. But to count as hyperbolic it has to be larger in size than ε₂ in both, and no such range is 0.05 eV wide. Within that stretch it comes nearest at 2.61 eV, where ε is −4.0 + 11i at 57° from a and 4.5 + 12i at 28° from c."]}, "run_times": {"this_property": ["r²SCAN single point with independent-particle optics (9 atoms, 400 k-points, 200-point k-mesh for the optics, 133 bands, k·p interpolation between the k-points): 3.0 min on 4 vCPUs (AMD EPYC)."]}}